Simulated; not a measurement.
{"formula": "Sc2Ru5AlSi2", "space_group": "P4/mbm", "property": "optical response and colour of a metal", "method": {"name": "r²SCAN", "program": "dft", "known_error": "In our tests on 21 metals, its reflectance near 633 nm missed the measured one by 4 percentage points in the median, but by 19 to 28 in copper, TiN and AuAl₂, and in an earlier test by 38 in VN."}, "notes": ["The spectrum is that of independent particles, without local fields or spin–orbit coupling. The free electrons' damping isn't calculated, but taken as 0.1 eV. The transitions between bands are smeared by 0.1 eV, and their lifetimes, which would smooth peaks and dips, are left out.", "A reflectance is a flat surface's at normal incidence, and the colour is that of its mirror reflection in daylight. They and ε are means over polarisations. The film is free-standing and has that mean ε, and the sunlight is AM1.5G. The sphere is far smaller than the wavelength, and a value for a range is a mean over photon energy.", "The lowest plasmon is taken as the first energy at which ε₁ rises through zero with an ε₂ under 2, or under 5 if that zero is sharp. The strongest peak of energy loss can lie far higher. Over 8 eV ε₁ often grazes zero, so the plasmon can be many eV wide, and another zero could have counted. Its energy hasn't been tested against measurement."], "structure": {"cell": {"a": 9.673, "c": 3.157}, "sites": [["Sc", "4g", 0.1715, 0.6715, 0], ["Ru", "2c", 0, 0.5, 0.5], ["Ru", "8j", 0.0694, 0.2037, 0.5], ["Al", "2a", 0, 0, 0], ["Si", "4g", 0.3702, 0.8702, 0]], "relaxed_in": "r²SCAN", "starting_structure": "a calculated one from the Alexandria database"}, "values": {"unscreened_plasma_energy_of_free_electrons_eV": 3.43, "least_unscreened_plasma_energy_over_polarisations_eV": 2.55, "polarisation_of_plasmon_and_onset": "along c", "lowest_plasmon_eV": 20.71, "interband_onset_eV": null, "reflectance_percent": {"450 nm": 46, "550 nm": 46, "633 nm": 43, "650 nm": 43}, "permittivity_at_633_nm": {"ε1": 11, "ε2": 14}, "interband_ε2": {"0.5 eV": 51, "0.75 eV": 20, "1 eV": 19, "1.25 eV": 15, "1.5 eV": 12, "2 eV": 15, "3 eV": 17, "5 eV": 9.3}, "colour_CIELAB": {"L*": 73, "a*": -2, "b*": 0, "C*": 2}, "sunlight_absorbed_by_an_opaque_piece_percent": 50, "daylight_through_a_10_nm_film_percent": 25, "width_of_hyperbolic_range_eV": 0.0, "absorption_of_a_small_sphere_in_water_um2_per_um3": {"400 to 700 nm": 11, "700 to 1350 nm": 7.7}, "mean_interband_ε2_from_800_to_2500_nm": 20}, "ground_state": {"method": "r²SCAN", "program": "dft", "energy_above_hull_meV_per_atom": 0, "magnetic_order": "none"}, "notes_on_the_results": {"notes": ["The free electrons' plasma energy is 3.43 eV (2.5 across c and 4.7 along c). The plasmon is given for light polarised along c, where the crystal conducts best. That polarisation's ε₁ first rises through zero at 1.20 eV, but with an ε₂ of 11 that is too damped to count as a plasmon. The lowest zero that is sharp, or has little loss, is the plasmon at 20.71 eV.", "Up to 8 eV, the mean ε₂ of the transitions between bands has a local peak of 18 at 2.3 eV. For light polarised along c, the ε₂ of the transitions between bands is already over 1 at 0.3 eV, the lowest energy that is looked at, so no onset is given. A clear window, in which it stays under 1 just above the plasmon, is looked for only where the plasmon lies under 5 eV.", "At 633 nm, depending on the polarisation, it reflects 42% across c and 46% along c, a contrast of 5 points by the unrounded values.", "Between 0.5 and 5 eV, a small sphere of it in water absorbs with its most prominent peak at 1.40 eV, where its cross-section for each volume is 9.5 μm² per μm³ and ε is 2.8 + 9.4i for the polarisation that absorbs most. By 5 eV that cross-section has risen further, to 56. The sphere's plasmon needs ε₁ near −3.5 and a small ε₂.", "From 5.92 eV to 6.34 eV, ε₁ is negative for one polarisation and positive for another, and that is the widest of several such stretches. But to count as hyperbolic it has to be larger in size than ε₂ in both, and no such range is 0.05 eV wide. Within that stretch it comes nearest at 6.03 eV, where ε is 0.68 + 6.5i across c and −0.73 + 7.1i along c."]}, "run_times": {"this_property": ["r²SCAN single point with independent-particle optics (20 atoms, 224 k-points, 112-point k-mesh for the optics, 276 bands, k·p interpolation between the k-points): 5.1 min on 4 vCPUs (AMD EPYC)."]}}